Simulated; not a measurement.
{"formula": "SrSn2Te4", "space_group": "Cmcm", "property": "band gap", "method": {"name": "HSE06, without phonons or spin–orbit coupling, but for the values that name the coupling", "program": "dft", "known_error": "In our tests HSE06 closed several narrow gaps, of up to 0.3 eV, and an optical one of 0.75 eV. A zero can also be false where the real crystal has a lower symmetry."}, "notes": ["The calculation keeps the crystal's symmetry, so it could miss a gap that needs orbitals or charges to order, or atoms to pair."], "caution": "The crystal's structure or ground state is in some doubt; see the notes after the results.", "structure": {"cell": {"a": 4.537, "b": 14.917, "c": 13.828}, "sites": [["Sr", "4c", 0, 0.0935, 0.25], ["Sn", "8f", 0, 0.3635, 0.0599], ["Te", "4a", 0, 0, 0], ["Te", "4c", 0, 0.441, 0.25], ["Te", "8f", 0, 0.2694, 0.641]], "relaxed_in": "r²SCAN+rVV10", "starting_structure": "a calculated one from the Alexandria database"}, "values": {"band_gap_eV": 0.0, "band_gap_with_spin_orbit_eV": 0.0}, "ground_state": {"method": "r²SCAN+rVV10", "program": "dft", "energy_above_hull_meV_per_atom": 75, "band_gap_eV": 0.0, "band_gap_with_spin_orbit_eV": 0.0, "magnetic_order": "none"}, "notes_on_the_results": {"notes": ["The bands touch, cross or nearly do, so any gap is under 0.05 eV.", "The band edges aren't followed once the gap has closed, so how far the bands overlap or have crossed is unknown.", "When HSE06 is made self-consistent with spin–orbit coupling, any gap is still under 0.05 eV.", "The remaining notes are on the crystal's structure and ground state.", "The ground state's bands, in r²SCAN+rVV10, touch or overlap only slightly, and that functional can close a real gap."]}, "run_times": {"this_property": ["HSE06 single point with band energies (14 atoms, 48 k-points, bands at 4 k-points): 41 s on 32 vCPUs (AMD EPYC).", "HSE06+SOC single point with band energies (14 atoms, 48 k-points, bands at 2 k-points): 9.6 min on 16 vCPUs (AMD EPYC).", "Together these used 2.9 vCPU-hours."]}}